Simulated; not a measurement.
{"formula": "SrLaPd", "space_group": "C2/m", "property": "electric field gradients and quadrupole couplings", "method": {"name": "r²SCAN", "program": "our DFT code", "known_error": "These runs use our DFT code's usual PAW data, as the ground state did."}, "notes": ["The gradients are for atoms at rest. Vzz is the tensor's principal value of largest size. A coupling is the size of eQVzz/h, for the isotope's tabulated quadrupole moment Q (Stone, IAEA, INDC(NDS)-0833, 2021).", "The gradients are those of the magnetic state, whose order, uneven filling of the orbitals or slight distortion can give a site a gradient or an asymmetry that the structure's symmetry forbids. Where it makes a site's atoms differ, the largest is given. An NQR line leaves out the hyperfine field of that order, which would split it."], "caution": "Some of these results are doubtful; see the notes after them.", "values": {"sites": {"Sr": {"Vzz_1e21_V_per_m2": -2.65, "asymmetry": 0.44, "isotope": "87Sr", "quadrupole_coupling_size_MHz": 19.6, "highest_NQR_line_MHz": 3.21}, "La": {"Vzz_1e21_V_per_m2": -3.39, "asymmetry": 0.72, "Vzz_axis": "along b", "isotope": "139La", "quadrupole_coupling_size_MHz": 16.9, "highest_NQR_line_MHz": 3.42}, "Pd": {"Vzz_1e21_V_per_m2": -5.92, "asymmetry": 0.38, "isotope": "105Pd", "quadrupole_coupling_size_MHz": 94.5, "highest_NQR_line_MHz": 27.6}}}, "structure": {"cell": {"a": 13.823, "b": 3.965, "c": 9.226, "beta": 126.47}, "sites": [["Sr", "4i", 0.1684, 0, 0.0786], ["La", "4i", 0.412, 0, 0.5875], ["Pd", "4i", 0.1099, 0, 0.6821]], "relaxed_in": "r²SCAN", "starting_structure": "a calculated one from the Alexandria database"}, "ground_state": {"method": "r²SCAN", "program": "our DFT code", "energy_above_hull_meV_per_atom": null, "magnetic_order": "antiferromagnetic"}, "repeats": [{"of": "a calculation of field gradients", "report": ["Electric field gradients at La, by VASP in r²SCAN, for the crystal at rest. Vzz is the tensor's principal value of largest size, in 10²¹ V/m², and η its asymmetry. C_Q is the size of eQVzz/h, for ¹³⁹La, which has spin 7/2 and Q = +206 mb. Every atom is held where it was in our DFT code's calculation of the field gradients.", "La: Vzz = +2.24 at 48° to its shortest bond (to Pd) and η = 0.08, so ¹³⁹La has C_Q = 11.1 MHz and its highest NQR line at 2.39 MHz. A coarser mesh of k-points changes it by 101%.", "Vzz at other sites: Sr −2.93, Pd −5.87. Vzz at Sr is unsure, since it changes much with the k-points.", "In our tests in r²SCAN, gradients of over 10²¹ V/m² differed between the two codes by 2.5% in the median, and by 14% or more at one site in ten.", "The second code's gradient isn't settled between its two meshes of k-points. The number of sites follows from the structure, which the repeat holds, so it isn't checked."]}], "notes_on_the_results": {"notes": ["The gradient at Pd is what is left of large parts that cancel. In our repeats of gradients over 0.3 × 10²¹ V/m² that passed our other checks, our DFT code's and VASP's sizes differed by over a quarter at 3 of 36 sites of Pd.", "At Sr and Pd, a coarser mesh of k-points may change the gradient by up to a quarter, or by 0.04 × 10²¹ V/m² where it is small.", "The remaining notes are on the crystal's structure and ground state.", "Only some starts reach its moments, and DFT often gives such a metal moments that the real one lacks, so this one's may not be real.", "Against the structure on which the magnetic orders were first compared, the lowest one's relaxation strains the crystal by up to 2.5% and shifts atoms by up to 0.07 Å.", "We don't give the energy above the hull, which is in doubt."]}, "run_times": {"this_property": ["Our DFT code, r²SCAN single point with electric field gradients (12 atoms, 540 k-points, spin-polarised): 5.3 min on 16 vCPUs (Intel Xeon).", "Our DFT code, r²SCAN single point with electric field gradients on a coarser k-mesh as a check (12 atoms, 225 k-points, spin-polarised): 93 s on 16 vCPUs (Intel Xeon).", "Together these used 1.8 vCPU-hours."]}}